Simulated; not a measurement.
{"formula": "K2VS3", "space_group": "P-1", "property": "refractive index and optical absorption", "method": {"name": "r²SCAN+rVV10 by independent particles, moved to HSE06's gap, without excitons, local fields, phonons or spin–orbit coupling", "program": "dft", "known_error": "In our tests on 54 crystals with direct gaps over 1.2 eV, it missed the refractive index measured below the gap by 3% on average, while Abbe numbers were about a quarter too high, and absorption near the edge was often only half the measured."}, "notes": ["The onsets share the error of HSE06's gap. We have no test on such crystals, and in our tests on other compounds of early transition metals HSE06 was usually wider than the measured gap, mostly an edge of absorption, by 0.4 to 1.0 eV.", "Coordinates of k are in the reciprocal axes of the conventional cell."], "caution": "Some of these results are doubtful; see the notes after them.", "values": {"refractive_index_at_long_wavelengths": 2.15, "electronic_permittivity": 4.62, "refractive_index_at_589_nm": 2.39, "refractive_index_at_589_nm_by_polarisation": {"at 9° from a": 2.13, "nearly perpendicular to the ac plane": 2.34, "at 28° from c": 2.68}, "birefringence_at_long_wavelengths": 0.315, "birefringence_at_589_nm": 0.551, "abbe_number": null, "onset_of_direct_absorption_at_1_per_μm_eV": 2.17, "onset_above_band_gap_eV": 0.12, "onset_of_direct_absorption_at_10_per_μm_eV": 2.77, "direct_absorption_at_589_nm_per_μm": 0, "efficiency_of_an_ideal_solar_cell_0.5_μm_thick_by_direct_absorption_percent": 15.0}, "structure": {"cell": {"a": 6.672, "b": 7.056, "c": 8.107, "alpha": 73.81, "beta": 68.84, "gamma": 66.21}, "sites": [["K", "2i", 0.086, 0.1911, 0.1426], ["K", "2i", 0.343, 0.5605, 0.3091], ["V", "2i", 0.3761, 0.0517, 0.6695], ["S", "2i", 0.1612, 0.3645, 0.7224], ["S", "2i", 0.275, 0.9438, 0.4875], ["S", "2i", 0.3893, 0.8243, 0.9077]], "relaxed_in": "r²SCAN+rVV10", "starting_structure": "a guess, made by putting other elements into another crystal's structure, and relaxing or resizing it with learned potentials"}, "ground_state": {"method": "r²SCAN+rVV10", "program": "dft", "energy_above_hull_meV_per_atom": 2, "magnetic_order": "none"}, "notes_on_the_results": {"notes": ["Every transition is moved up by 1.15 eV, which makes the least direct gap 2.17 eV, as in HSE06. The band gap in HSE06 is 2.05 eV, and without phonons nothing is absorbed between the two.", "The transition across r²SCAN+rVV10's least direct gap, at the zone-boundary point k = (0.5, 0, 0.5), is weak: its Kane energy 2|p|²/m is 0.06 eV, as a mean over polarisations. No transition at that point up to 3.0 eV higher has a mean Kane energy of 1 eV.", "Some polarisation reaches 1 per μm at 2.17 eV, and at 2.66 eV all of them do, a spread of 0.49 eV. The first polarisation lies nearly perpendicular to the ab plane and the last at 20° from c, 42° apart. In between, the strongest absorption falls back to 0.87 per μm, at 2.47 eV.", "Up to 9 eV, the mean ε₂, smoothed by 0.1 eV, has peaks of 1.8 at 2.9 eV, 6.0 at 3.9 eV, 5.9 at 4.6 eV and 4.5 at 6.1 eV.", "The mean index rises by 0.1936 from 656 to 486 nm, for an Abbe number of 7.2, which doesn't count, since the crystal absorbs at or near those wavelengths.", "Sunlight (AM1.5G) offers 13.5 mA/cm² above the band gap of 2.05 eV, of which a film 500 nm thick on a mirror, with no reflection at its front, absorbs 9.3 by direct transitions. With only the radiative loss of a perfect absorber with that gap, a film's efficiency would be 15.0%. That is as uncertain as the absorption near the edge.", "The shift exceeds the gap that it corrects, so the strength of the absorption near the edge is uncertain.", "The remaining notes are on the crystal's structure and ground state.", "At its size, the gap in r²SCAN+rVV10 is typically 20 to 40% too narrow, by our tests, and can be under half the real one."]}, "run_times": {"this_property": ["HSE06 single point with band energies (12 atoms, 48 k-points, bands at 5 k-points): 25 s on 32 vCPUs (Intel Xeon).", "r²SCAN+rVV10 single point with independent-particle optics (12 atoms, 120 k-points, 117 bands, k·p interpolation between the k-points): 49 s on 16 vCPUs (Intel Xeon).", "r²SCAN+rVV10 single point with independent-particle optics (12 atoms, 120 k-points, 1 k-point for the optics, 29 empty bands): 42 s on 16 vCPUs (Intel Xeon).", "Together these used 38 vCPU-minutes."]}}